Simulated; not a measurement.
{"material": "Fm-3m HfN(100) on P6₃/mmc C(0001)", "family": "joints between two conductors", "design": {"substrate": "C P6_3/mmc", "film": "HfN", "fit": 1}, "method": "One abrupt interface between two stoichiometric slabs in vacuum, at 0 K, with the film strained to the substrate. Indices are on the axes of each space group's standard setting. Each crystal was relaxed beforehand in r²SCAN+rVV10 in VASP. The learned potential PET-MAD ranked its faces and endings, and with D3 chose the arrangement, and but for magnetic metals and some other magnets set the film's thinning and inner displacements and each slab's far face, which DFT holds as they are. r²SCAN+rVV10 in our DFT code (PAW, 480 eV, dipole correction) relaxed up to 6 Å on each side of the interface, and the same atoms of each slab alone, for up to three pairs of endings. The values are those of the pair with the highest work of separation less the cost of its two cuts, which is the potential's less what the bare slabs gain in DFT.", "check_against_measurements": {"summary": "The works were compared with published values for 30 pairs. The 6 pairs of solid elements, whose values rest on estimated surface energies, were 0.27 J/m² off (root mean square), but the 24 of a metal on a carbide, nitride or boride, mostly measured as liquid drops and then raised by 28% (the median by which the solid metals' calculated surface energies exceed their liquids' measured surface tensions), were 1.3 J/m² too high on average, and their differences hardly beat predicting none (1.15 against 1.26 J/m²). The work functions of 41 faces, nearly all of elements, were 0.31 eV off, and 0.11 eV too low on average. Works between other compounds, and the distance, are unchecked. About a fifth of the library was added after this comparison: most of its magnets, ordered alloys and semimetals, every crystal of over 24 atoms, and those with Pr, Nd or a noble gas.", "properties": {"work of separation": {"bar": "missed, with an error in a change of 1.18 J/m², against a bar of 0.45 and 1.44 for predicting no change", "least_change_taken_as_resolved": "1.45 J/m²"}, "contact potential": {"bar": "missed, with an error in a change of 0.41 eV, against a bar of 0.30 and 0.82 for predicting no change", "least_change_taken_as_resolved": "0.45 eV"}}}, "warnings": ["Nothing tests how far the two crystals would react in time, or whether this interface could be grown. Other faces, endings or oxygen contents can give very different values."], "caution": "Some of these results are doubtful; see the notes after them.", "substrate": {"formula": "C", "space_group": "P6_3/mmc", "lattice_lengths_A": [2.456, 2.456, 6.64], "face": "(0001)", "cells_in_the_ending": 1, "outer_planes_before_relaxing": "C₂, C₂ at 3.3 Å", "bare_work_function_eV": 4.29}, "film": {"formula": "HfN", "space_group": "Fm-3m", "lattice_lengths_A": [4.514, 4.514, 4.514], "face": "(100)", "cells_in_the_ending": 1, "outer_planes_before_relaxing": "HfN, HfN at 2.3 Å", "on_the_relaxed_bare_face": "each element's outermost atom lies at a depth of 0.0 Å for N and 0.1 Å for Hf", "note": "The lattice lengths are the unstrained crystal's, and the bare levels the strained film's.", "bare_work_function_eV": 2.54}, "fit": "8 cells of HfN(100) on 15 of C(0001), with [010] along [7-5-20], in 78.4 Å² and 216 atoms; the film is strained by −0.1% and −3.8% in the plane and +0.8% along its normal", "values": {"work_of_separation_J_per_m2": 1.04, "shortest_distance_across_A": 2.6, "contact_potential_eV": -1.75}, "standard_errors": {"contact_potential_eV": 0.25}, "definitions": {"work_of_separation_J_per_m2": "The energy to part the interface into two relaxed slabs, with the film still strained.", "shortest_distance_across_A": "The shortest distance between an atom of the substrate and one of the film.", "contact_potential_eV": "The film's work function less the substrate's, on the bare faces that join.", "standard_errors": "Rough allowances for tied endings, a field in a slab, charge in r²SCAN's bands or a semimetal's gap on the k-mesh. They aren't statistical, and leave out the method's own error."}, "search": ["the learned potential PET-MAD, with D3's dispersion, relaxed 32 placings, and has a work of separation of 0.36 J/m² for this one", "C ends, before relaxing and in one cell of its face, in C₂, C₂ at 3.3 Å", "HfN ends, before relaxing and in one cell of its face, in HfN, HfN at 2.3 Å"], "other_endings": [], "bonding": "shortest distance across 2.60 Å (Hf–C, the film's atom first); contacts within 1.17 times their covalent radii and 0.7 Å of both atoms' shortest: Hf–C 20.4 per nm² at 2.60–2.82 Å", "structure": {"cell_A": [[-2.456, 8.508, 0.0], [-8.596, -2.127, 0.0], [0.0, 0.0, 38.4]], "symbols": "C C C C C C C C C C C C C C C C C C C C C C C C C C C C C C C C C C C C C C C C C C C C C C C C C C C C C C C C C C C C C C C C C C C C C C C C C C C C C C C C C C C C C C C C C C C C C C C C C C C C C C C C C C C C C C C C C C C C C C C C Hf N Hf N Hf N Hf N Hf N Hf N Hf N Hf N Hf N Hf N Hf N Hf N Hf N Hf N Hf N Hf N Hf N Hf N Hf N Hf N Hf N Hf N Hf N Hf N Hf N Hf N Hf N Hf N Hf N Hf N Hf N Hf N Hf N Hf N Hf N Hf N Hf N Hf N Hf N Hf N Hf N Hf N Hf N Hf N Hf N Hf N Hf N Hf N", "substrate_atoms": 120, "positions_from_the_learned_potential_A": [[-7.39, -0.0, 6.93], [-7.39, 1.41, 6.93], [-7.37, -0.0, 10.43], [-6.15, 0.71, 10.43], [-7.28, 0.03, 13.94], [-7.28, 1.45, 13.93], [-7.23, 0.05, 17.41], [-6.01, 0.75, 17.26], [-8.62, 2.12, 6.93], [-8.62, 3.54, 6.93], [-8.6, 2.12, 10.43], [-7.37, 2.83, 10.43], [-8.51, 2.15, 13.92], [-8.51, 3.57, 13.92], [-8.47, 2.18, 17.27], [-7.23, 2.87, 17.13], [-9.84, 4.25, 6.93], [-9.84, 5.67, 6.93], [-9.83, 4.25, 10.43], [-8.6, 4.96, 10.43], [-9.74, 4.29, 13.93], [-9.73, 5.7, 13.93], [-9.69, 4.29, 17.18], [-8.47, 5.01, 17.18], [-4.93, -0.0, 6.93], [-4.93, 1.41, 6.93], [-4.92, -0.0, 10.43], [-3.69, 0.71, 10.43], [-4.82, 0.03, 13.93], [-4.83, 1.45, 13.92], [-4.78, 0.04, 17.2], [-3.56, 0.75, 17.18], [-6.16, 2.12, 6.93], [-6.16, 3.54, 6.93], [-6.15, 2.12, 10.43], [-4.92, 2.83, 10.43], [-6.05, 2.16, 13.92], [-6.06, 3.58, 13.92], [-6.02, 2.17, 17.13], [-4.79, 2.88, 17.14], [-7.39, 4.25, 6.93], [-7.39, 5.67, 6.93], [-7.37, 4.25, 10.43], [-6.15, 4.96, 10.43], [-7.28, 4.28, 13.92], [-7.28, 5.7, 13.92], [-7.23, 4.29, 17.15], [-6.01, 5.0, 17.13], [-8.62, 6.38, 6.93], [-6.16, -0.71, 6.93], [-8.6, 6.38, 10.43], [-7.37, 7.09, 10.43], [-8.51, 6.41, 13.93], [-6.05, -0.68, 13.92], [-8.47, 6.42, 17.18], [-7.25, 7.13, 17.2], [-2.48, -0.0, 6.93], [-2.48, 1.41, 6.93], [-2.46, -0.0, 10.43], [-1.23, 0.71, 10.43], [-2.37, 0.03, 13.94], [-2.37, 1.45, 13.93], [-2.34, 0.04, 17.37], [-1.1, 0.75, 17.46], [-3.7, 2.12, 6.93], [-3.7, 3.54, 6.93], [-3.69, 2.12, 10.43], [-2.46, 2.83, 10.43], [-3.6, 2.16, 13.92], [-3.6, 3.58, 13.91], [-3.55, 2.16, 17.18], [-2.33, 2.87, 17.19], [-4.93, 4.25, 6.93], [-4.93, 5.67, 6.93], [-4.92, 4.25, 10.43], [-3.69, 4.96, 10.43], [-4.83, 4.28, 13.92], [-4.83, 5.7, 13.93], [-4.8, 4.3, 17.13], [-3.56, 4.99, 17.27], [-6.16, 6.38, 6.93], [-3.7, -0.71, 6.93], [-6.15, 6.38, 10.43], [-4.92, 7.09, 10.43], [-6.06, 6.41, 13.92], [-3.6, -0.68, 13.93], [-6.02, 6.41, 17.27], [-4.8, 7.12, 17.41], [-0.02, -0.0, 6.93], [-8.62, -0.71, 6.93], [-2.46, 8.51, 10.43], [-7.37, -1.42, 10.43], [-8.51, -2.1, 13.94], [-8.5, -0.68, 13.94], [-10.92, 6.41, 17.46], [-7.23, -1.38, 17.37], [-1.25, 2.12, 6.93], [-1.25, 3.54, 6.93], [-1.23, 2.12, 10.43], [-8.6, 0.71, 10.43], [-1.14, 2.15, 13.93], [-1.14, 3.57, 13.93], [-1.11, 2.17, 17.37], [-8.47, 0.76, 17.41], [-2.48, 4.25, 6.93], [-2.48, 5.67, 6.93], [-2.46, 4.25, 10.43], [-9.83, 2.83, 10.43], [-2.37, 4.29, 13.93], [-2.37, 5.7, 13.93], [-2.33, 4.29, 17.2], [-9.7, 2.88, 17.2], [-3.7, 6.38, 6.93], [-3.7, 7.79, 6.93], [-3.69, 6.38, 10.43], [-2.46, 7.09, 10.43], [-3.6, 6.41, 13.93], [-3.6, 7.83, 13.94], [-3.56, 6.4, 17.41], [-2.32, 7.12, 17.36], [-2.47, 3.33, 31.26], [-4.62, 2.8, 31.47], [-4.62, 2.8, 29.08], [-2.47, 3.33, 29.1], [-2.47, 3.33, 26.82], [-4.62, 2.8, 26.82], [-4.62, 2.8, 24.51], [-2.47, 3.33, 24.59], [-2.46, 3.33, 22.31], [-4.62, 2.79, 22.22], [-4.62, 2.79, 20.05], [-2.48, 3.33, 20.05], [-3.69, 7.58, 31.26], [-5.84, 7.05, 31.47], [-5.85, 7.05, 29.08], [-3.7, 7.58, 29.1], [-3.7, 7.58, 26.82], [-5.85, 7.05, 26.82], [-5.85, 7.05, 24.52], [-3.7, 7.58, 24.6], [-3.7, 7.58, 22.33], [-5.84, 7.05, 22.18], [-5.84, 7.04, 19.95], [-3.69, 7.59, 20.12], [-8.3, -0.39, 31.26], [-1.85, 1.2, 31.47], [-1.86, 1.2, 29.08], [-8.3, -0.4, 29.1], [-8.3, -0.39, 26.82], [-1.85, 1.2, 26.82], [-1.86, 1.2, 24.52], [-8.3, -0.4, 24.6], [-8.31, -0.4, 22.33], [-1.86, 1.2, 22.19], [-1.85, 1.2, 19.96], [-8.31, -0.41, 20.12], [-6.76, 2.26, 31.26], [-8.91, 1.73, 31.47], [-8.92, 1.73, 29.08], [-6.77, 2.26, 29.1], [-6.77, 2.26, 26.82], [-8.92, 1.73, 26.82], [-8.92, 1.73, 24.52], [-6.77, 2.26, 24.59], [-6.77, 2.25, 22.31], [-8.92, 1.73, 22.18], [-8.91, 1.73, 19.95], [-6.77, 2.25, 20.01], [-9.53, 3.86, 31.26], [-3.08, 5.45, 31.47], [-3.08, 5.45, 29.08], [-9.53, 3.86, 29.1], [-9.53, 3.86, 26.82], [-3.08, 5.45, 26.82], [-3.08, 5.45, 24.52], [-9.53, 3.86, 24.59], [-9.54, 3.86, 22.31], [-3.09, 5.46, 22.18], [-3.09, 5.46, 19.94], [-9.53, 3.85, 20.05], [-7.99, 6.52, 31.26], [-10.14, 5.99, 31.47], [-10.14, 5.99, 29.08], [-7.99, 6.52, 29.1], [-7.99, 6.52, 26.82], [-10.14, 5.99, 26.82], [-10.14, 5.99, 24.52], [-7.99, 6.52, 24.59], [-8.0, 6.52, 22.31], [-10.15, 5.98, 22.18], [-10.15, 5.99, 19.95], [-7.99, 6.51, 20.05], [-4.0, 0.67, 31.26], [-6.15, 0.14, 31.47], [-6.15, 0.14, 29.08], [-4.0, 0.67, 29.1], [-4.0, 0.67, 26.82], [-6.15, 0.14, 26.82], [-6.15, 0.14, 24.52], [-4.0, 0.67, 24.59], [-4.0, 0.66, 22.31], [-6.16, 0.13, 22.18], [-6.16, 0.14, 19.94], [-4.01, 0.67, 20.05], [-5.23, 4.92, 31.26], [-7.38, 4.39, 31.47], [-7.38, 4.39, 29.08], [-5.23, 4.92, 29.1], [-5.23, 4.92, 26.82], [-7.38, 4.39, 26.82], [-7.38, 4.39, 24.51], [-5.23, 4.92, 24.59], [-5.23, 4.93, 22.31], [-7.38, 4.39, 22.22], [-7.38, 4.39, 20.05], [-5.23, 4.92, 20.01]], "relaxed_positions_A": [[-7.39, -0.0, 6.93], [-7.39, 1.41, 6.93], [-7.37, -0.0, 10.43], [-6.15, 0.71, 10.43], [-7.47, 0.08, 13.75], [-7.47, 1.49, 13.75], [-7.22, 0.03, 17.14], [-6.0, 0.74, 17.07], [-8.62, 2.12, 6.93], [-8.62, 3.54, 6.93], [-8.6, 2.12, 10.43], [-7.37, 2.83, 10.43], [-8.7, 2.2, 13.74], [-8.69, 3.62, 13.74], [-8.46, 2.15, 17.06], [-7.23, 2.86, 17.03], [-9.84, 4.25, 6.93], [-9.84, 5.67, 6.93], [-9.83, 4.25, 10.43], [-8.6, 4.96, 10.43], [-9.92, 4.33, 13.74], [-9.92, 5.75, 13.75], [-9.68, 4.27, 17.0], [-8.46, 4.99, 17.03], [-4.93, -0.0, 6.93], [-4.93, 1.41, 6.93], [-4.92, -0.0, 10.43], [-3.69, 0.71, 10.43], [-5.01, 0.07, 13.74], [-5.01, 1.49, 13.74], [-4.77, 0.03, 17.01], [-3.55, 0.73, 17.0], [-6.16, 2.12, 6.93], [-6.16, 3.54, 6.93], [-6.15, 2.12, 10.43], [-4.92, 2.83, 10.43], [-6.24, 2.2, 13.74], [-6.23, 3.62, 13.74], [-6.0, 2.16, 17.03], [-4.78, 2.87, 17.04], [-7.39, 4.25, 6.93], [-7.39, 5.67, 6.93], [-7.37, 4.25, 10.43], [-6.15, 4.96, 10.43], [-7.46, 4.33, 13.74], [-7.46, 5.74, 13.74], [-7.22, 4.27, 17.04], [-6.0, 4.98, 17.03], [-8.62, 6.38, 6.93], [-6.16, -0.71, 6.93], [-8.6, 6.38, 10.43], [-7.37, 7.09, 10.43], [-8.69, 6.46, 13.75], [-6.24, -0.64, 13.75], [-8.45, 6.4, 17.0], [-7.23, 7.12, 17.01], [-2.48, -0.0, 6.93], [-2.48, 1.41, 6.93], [-2.46, -0.0, 10.43], [-1.23, 0.71, 10.43], [-2.56, 0.07, 13.75], [-2.55, 1.49, 13.75], [-2.33, 0.02, 17.13], [-1.1, 0.74, 17.2], [-3.7, 2.12, 6.93], [-3.7, 3.54, 6.93], [-3.69, 2.12, 10.43], [-2.46, 2.83, 10.43], [-3.78, 2.2, 13.74], [-3.78, 3.62, 13.74], [-3.54, 2.15, 17.03], [-2.32, 2.86, 17.0], [-4.93, 4.25, 6.93], [-4.93, 5.67, 6.93], [-4.92, 4.25, 10.43], [-3.69, 4.96, 10.43], [-5.01, 4.33, 13.74], [-5.01, 5.74, 13.75], [-4.78, 4.28, 17.04], [-3.55, 4.98, 17.07], [-6.16, 6.38, 6.93], [-3.7, -0.71, 6.93], [-6.15, 6.38, 10.43], [-4.92, 7.09, 10.43], [-6.24, 6.46, 13.74], [-3.78, -0.64, 13.75], [-6.0, 6.4, 17.07], [-4.78, 7.11, 17.15], [-0.02, -0.0, 6.93], [-8.62, -0.71, 6.93], [-2.46, 8.51, 10.43], [-7.37, -1.42, 10.43], [-8.69, -2.05, 13.76], [-8.69, -0.64, 13.76], [-10.9, 6.4, 17.2], [-7.22, -1.4, 17.13], [-1.25, 2.12, 6.93], [-1.25, 3.54, 6.93], [-1.23, 2.12, 10.43], [-8.6, 0.71, 10.43], [-1.33, 2.2, 13.75], [-1.33, 3.62, 13.75], [-1.1, 2.16, 17.13], [-8.46, 0.74, 17.14], [-2.48, 4.25, 6.93], [-2.48, 5.67, 6.93], [-2.46, 4.25, 10.43], [-9.83, 2.83, 10.43], [-2.55, 4.33, 13.74], [-2.55, 5.75, 13.75], [-2.32, 4.27, 17.01], [-9.69, 2.86, 17.01], [-3.7, 6.38, 6.93], [-3.7, 7.79, 6.93], [-3.69, 6.38, 10.43], [-2.46, 7.09, 10.43], [-3.78, 6.46, 13.75], [-3.78, 7.87, 13.76], [-3.54, 6.39, 17.15], [-2.31, 7.1, 17.13], [-2.46, 3.33, 31.02], [-4.61, 2.79, 31.24], [-4.61, 2.79, 28.85], [-2.46, 3.32, 28.86], [-2.46, 3.33, 26.59], [-4.61, 2.79, 26.59], [-4.61, 2.79, 24.26], [-2.46, 3.32, 24.39], [-2.46, 3.32, 22.08], [-4.62, 2.8, 21.91], [-4.61, 2.79, 19.7], [-2.47, 3.33, 19.84], [-3.69, 7.58, 31.02], [-5.84, 7.05, 31.24], [-5.84, 7.05, 28.85], [-3.69, 7.58, 28.86], [-3.69, 7.58, 26.59], [-5.84, 7.05, 26.59], [-5.85, 7.05, 24.26], [-3.69, 7.58, 24.39], [-3.69, 7.59, 22.08], [-5.84, 7.04, 21.9], [-5.84, 7.04, 19.67], [-3.69, 7.58, 19.87], [-8.3, -0.4, 31.02], [-1.85, 1.2, 31.24], [-1.85, 1.2, 28.85], [-8.3, -0.4, 28.86], [-8.3, -0.4, 26.59], [-1.85, 1.2, 26.59], [-1.85, 1.2, 24.26], [-8.3, -0.39, 24.39], [-8.3, -0.4, 22.08], [-1.85, 1.2, 21.89], [-1.84, 1.19, 19.65], [-8.3, -0.4, 19.87], [-6.76, 2.26, 31.02], [-8.91, 1.73, 31.24], [-8.91, 1.73, 28.85], [-6.76, 2.26, 28.86], [-6.76, 2.26, 26.59], [-8.91, 1.73, 26.59], [-8.91, 1.73, 24.26], [-6.76, 2.26, 24.38], [-6.77, 2.25, 22.07], [-8.91, 1.73, 21.9], [-8.91, 1.73, 19.67], [-6.76, 2.26, 19.84], [-9.52, 3.86, 31.02], [-3.08, 5.45, 31.24], [-3.08, 5.45, 28.85], [-9.52, 3.86, 28.86], [-9.53, 3.86, 26.59], [-3.08, 5.45, 26.59], [-3.08, 5.45, 24.26], [-9.53, 3.86, 24.39], [-9.53, 3.86, 22.08], [-3.08, 5.45, 21.9], [-3.09, 5.45, 19.67], [-9.52, 3.85, 19.84], [-7.99, 6.52, 31.02], [-10.14, 5.98, 31.24], [-10.14, 5.98, 28.85], [-7.99, 6.52, 28.86], [-7.99, 6.52, 26.59], [-10.14, 5.98, 26.59], [-10.14, 5.98, 24.26], [-7.99, 6.52, 24.39], [-7.99, 6.52, 22.08], [-10.14, 5.98, 21.89], [-10.15, 5.99, 19.66], [-7.99, 6.51, 19.84], [-4.0, 0.67, 31.02], [-6.15, 0.13, 31.24], [-6.15, 0.13, 28.85], [-4.0, 0.67, 28.86], [-4.0, 0.67, 26.59], [-6.15, 0.14, 26.59], [-6.15, 0.14, 24.26], [-4.0, 0.67, 24.39], [-4.0, 0.66, 22.08], [-6.15, 0.14, 21.9], [-6.15, 0.14, 19.68], [-4.0, 0.67, 19.84], [-5.23, 4.92, 31.02], [-7.37, 4.39, 31.24], [-7.38, 4.39, 28.85], [-5.23, 4.92, 28.86], [-5.23, 4.92, 26.59], [-7.38, 4.39, 26.59], [-7.38, 4.39, 24.26], [-5.23, 4.92, 24.38], [-5.22, 4.93, 22.07], [-7.37, 4.38, 21.91], [-7.38, 4.39, 19.71], [-5.23, 4.92, 19.84]], "largest_force_eV_per_A": 0.112}, "notes_on_the_results": {"warnings": ["C has few states at its Fermi level, which its faces, strain or doping can therefore move, and it's calculated without spin–orbit coupling. On this k-mesh its slab shows a gap of 0.49 eV, within which that level is unsure, and the standard errors allow half of it."]}, "run_times": ["structure search with the learned potential PET-MAD and D3 (216 atoms): 988 s on 16 vCPUs (AMD EPYC).", "r²SCAN+rVV10 relaxation of a slab in our DFT code, 2 runs (120 to 216 atoms): 199 to 1,123 s each on 16 vCPUs (AMD EPYC, Intel Xeon).", "r²SCAN+rVV10 single point of a slab in our DFT code (216 atoms): 432 s on 60 vCPUs (Intel Xeon).", "r²SCAN+rVV10 single point of a slab in our DFT code (120 atoms): 155 s on 16 vCPUs (Intel Xeon).", "r²SCAN+rVV10 relaxation of a slab in our DFT code (96 atoms): 1,400 s on 16 vCPUs (AMD EPYC).", "r²SCAN+rVV10 single point of a slab in our DFT code (96 atoms): 1,455 s on 16 vCPUs (AMD EPYC)."]}